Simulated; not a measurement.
{"formula": "Ba4RuRe2O12", "space_group": "R-3m", "property": "spin–orbit splittings at the band edges", "method": {"name": "r²SCAN with spin–orbit coupling", "program": "dft", "known_error": "In our tests on 11 semiconductors with no atom heavier than tellurium, r²SCAN's split-off energies were typically 5% under the measured ones (in Carrier and Wei, arXiv:cond-mat/0403409), while its gaps are usually too narrow, and its spin splittings have had only one test against measurement (Sakano et al., arXiv:1205.3005)."}, "notes": ["The bands, and so the gap, were made self-consistent with spin–orbit coupling, with no atom moved.", "The crystal has an inversion, which with time reversal keeps every level twofold, so no band's spins are split.", "Coordinates of k are in the reciprocal axes of the conventional cell."], "values": {"r²SCAN_gap_without_the_coupling_eV": 0.54, "r²SCAN_gap_with_the_coupling_eV": 0.45, "valence_top_at": "zone-boundary point k = (0, 0.5, 1)", "conduction_bottom_at": "zone-boundary point k = (0, 0.5, 1)", "valence_spin_splitting_meV": 0, "valence_spin_splitting_coefficient_α_eV_Å": 0, "conduction_spin_splitting_meV": 0, "conduction_spin_splitting_coefficient_α_eV_Å": 0}, "structure": {"cell": {"a": 5.688, "c": 27.781}, "sites": [["Ba", "6c", 0, 0, 0.1322], ["Ba", "6c", 0, 0, 0.2906], ["Ru", "3a", 0, 0, 0], ["Re", "6c", 0, 0, 0.4175], ["O", "18h", 0.1563, 0.8437, 0.4533], ["O", "18h", 0.1606, 0.8394, 0.6242]], "relaxed_in": "r²SCAN", "starting_structure": "a guess, made by putting other elements into another crystal's structure, and relaxing or resizing it with learned potentials"}, "ground_state": {"method": "r²SCAN", "program": "dft", "energy_above_hull_meV_per_atom": 0, "magnetic_order": "none"}, "notes_on_the_results": {"notes": ["Without the coupling, neither edge is a threefold level that lies clear of the other bands, so no split-off energy is given.", "The remaining notes are on the crystal's structure and ground state.", "At its size, the gap in r²SCAN is typically 20 to 40% too narrow, by our tests, and can be under half the real one."]}, "run_times": {"this_property": ["r²SCAN+SOC single point with band energies (19 atoms, 64 k-points, with a search for the band edges over many further k-points): 23 s on 16 vCPUs (Intel Xeon)."]}}